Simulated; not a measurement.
{"guest": "N", "face": "NbSi₂(10-12)", "about": "N on the face and between the atoms under it. That bears on whether it gathers at the face of a growing film of NbSi2, or is buried in it. The face was cut from the crystal with a = 4.81, c = 6.61 Å, with Si outermost.", "coverage": "1 N atom in the cell, or 1.0 on each nm²", "method": "Plane-wave PAW DFT in VASP 6.6.1, with its usual datasets at 450 eV. rev-vdW-DF2 made the structures, from the proposals of the learned potential PET-MAD. RPBE, BEEF-vdW and r²SCAN+rVV10 are single points on those, with all lengths scaled to each one's own lattice. The face is an ideal one, in a small cell with no other defect, and energies are electronic unless they say otherwise. The slab is Nb24Si52, 10.2 Å thick with its lowest 24 atoms held, in a cell of 1.02 nm² by 23.9 Å. Its k-mesh is 2×2 shifted for structures and 4×3 shifted for energies, which are extrapolated from a Gaussian smearing of 0.2 eV, and have a dipole correction. The slab's runs have no spin, and each state was tested for a magnet from one start in rev-vdW-DF2. As the clean slab relaxed, an atom moved by 0.39 Å from the ideal cut. Against rev-vdW-DF2's, lengths are +0.5% in RPBE, +0.0% in BEEF-vdW, -0.4% in r²SCAN+rVV10. A depth is measured from the surface that a ball of radius 4 Å traces as it rolls over the film's nuclei. An atom is on the face where that is negative, shallow down to 2.15 Å, and deep from there to 4.3 Å.", "search": "PET-MAD relaxed 224 starts of the atom, on the face and under it, and found 92 minima that leave the other atoms on their sites. DFT relaxed the lowest few of each zone. A zone's state is the lowest that ended there. Any structure in which whole planes of the film had slid was set aside, even if lower, since these values are for the unfaulted film. PET-MAD then tried 96 bands between near minima, and 48 pushes of the atom. A top is the highest saddle that DFT converged on the lowest route that was found between two states, and was followed down on both sides. A route may begin at any site on the face whose depth is less than −0.8 Å, since moves along the face are taken to be easier. A lower state or route may exist, and a hop this near the face needn't have the bulk's barrier. Last, as a test, each buried state with a film atom over 0.6 Å off its clean site was shaken at random, by about 0.08 Å an atom, and relaxed again. One such shake can miss an unstable state.", "known_errors": ["Our check against measurements, mostly quoted ones, had only lone atoms in pure metals, with no halogen and only two on a lattice site. It added the interstitials' zero-point energies. For the deepest H's energy against the enthalpy of solution in the bulk, in 14 cases (H), rev-vdW-DF2 was off by a mean 0.11 eV (24% of their mean size), and by 21% in the changes between them, which met our mark. The first figure is 42% in RPBE, 52% in BEEF-vdW and 23% in r²SCAN+rVV10. For the face's state against the deepest, beside the enthalpy of segregation, in 15 cases (C, S, Si and H), rev-vdW-DF2 was off by a mean 0.29 eV (23% of their mean size), and by 56% in the changes between them, which missed our mark. The first figure is 25% in RPBE, 25% in BEEF-vdW and 30% in r²SCAN+rVV10. Those on a lattice site were off by 0.70 eV (50%) and 0.75 eV (79%), against measurements that we had marked beforehand as weak.", "For the barriers against measured ones, most of which are of diffusion in the bulk and were set beside the inner hop's, in 15 cases (C, H, N and O), rev-vdW-DF2 was off by a mean 0.24 eV (18% of their mean size), and by 34% in the changes between them, which missed our mark. The first figure is 17% in RPBE, 19% in BEEF-vdW and 19% in r²SCAN+rVV10.", "In random samples, the differences between a case's states and tops moved by a mean 0.01 eV (1% of their mean size) and at most 0.10 eV, in 174 cases, with two more k-points each way in rev-vdW-DF2. Lone atoms' formation energies then moved by a mean 0.01 eV (1% of their mean size) and at most 0.14 eV, in 171 cases. The Bader charges' grid wasn't tested.", "Our DFT code, a second code with its own datasets, differed on the energies between states and tops by a mean 0.02 eV (1% of their mean size) and at most 0.14 eV, in 122 cases, and in r²SCAN+rVV10 by a mean 0.02 eV (1% of their mean size) and at most 0.15 eV, in 122 cases. It didn't repeat the formation energies.", "On lattice sites, a larger slab moved those differences in rev-vdW-DF2 by a mean 0.11 eV (13% of their mean size) and at most 0.53 eV, in 18 cases, and the formation energies by a mean 0.09 eV (5% of their mean size) and at most 0.59 eV, in 20 cases.", "Between the atoms, a larger slab moved those differences in rev-vdW-DF2 by a mean 0.08 eV (4% of their mean size) and at most 0.37 eV, in 9 cases, and the formation energies by a mean 0.05 eV (4% of their mean size) and at most 0.20 eV, in 9 cases.", "With three times the starts, on the same potential, 1 of 119 states and 1 of 15 tops were new or over 0.05 eV lower."], "states": {"on the face": {"formation_energy_eV": {"from": "NH3 less 3/2 H2, in the gas", "rev-vdW-DF2": -0.45, "RPBE": 0.01, "BEEF-vdW": -0.28, "r²SCAN+rVV10": -0.33, "range": "0.46 eV, 172% of their mean size", "signs": "too near zero to tell"}, "in_rev-vdW-DF2": {"depth_Å": -0.95, "height_over_the_clean_face's_outermost_atoms_Å": -0.15, "nearest_neighbours_Å": {"Si": [1.74], "Nb": [1.99, 2.13]}, "bader_charge_e": -1.61, "largest_move_of_a_film_atom_Å": 0.75, "strain_energy_of_the_film_without_its_guests_on_the_structures_mesh_eV": 0.56, "wavenumbers_cm-1": "353 425 672", "it_and_its_neighbours_Å": "N 0.00 0.00 -0.15; Si 1.74 -0.13 -0.12; Nb -1.24 1.24 -1.10; Nb -0.09 -1.66 -1.50"}}, "shallow": {"formation_energy_eV": {"from": "NH3 less 3/2 H2, in the gas", "rev-vdW-DF2": 0.88, "RPBE": 1.44, "BEEF-vdW": 1.13, "r²SCAN+rVV10": 1.07, "range": "0.56 eV, 50% of their mean size", "signs": "agree"}, "energy_over_that_on_the_face_eV": {"rev-vdW-DF2": 1.33, "RPBE": 1.44, "BEEF-vdW": 1.41, "r²SCAN+rVV10": 1.39, "range": "0.11 eV, 8% of their mean size", "signs": "agree"}, "in_rev-vdW-DF2": {"depth_Å": 0.34, "height_over_the_clean_face's_outermost_atoms_Å": -1.36, "nearest_neighbours_Å": {"Si": [1.74, 1.79], "Nb": [2.18]}, "bader_charge_e": -2.06, "largest_move_of_a_film_atom_Å": 0.72, "strain_energy_of_the_film_without_its_guests_on_the_structures_mesh_eV": 0.98, "wavenumbers_cm-1": "383 390 754", "it_and_its_neighbours_Å": "N 0.00 0.00 -1.36; Si -0.05 -1.31 -0.22; Si -0.10 1.51 -2.32; Nb -0.02 -1.13 -3.23"}}, "deep": {"formation_energy_eV": {"from": "NH3 less 3/2 H2, in the gas", "rev-vdW-DF2": 1.97, "RPBE": 2.56, "BEEF-vdW": 2.29, "r²SCAN+rVV10": 2.16, "range": "0.59 eV, 26% of their mean size", "signs": "agree"}, "energy_over_that_on_the_face_eV": {"rev-vdW-DF2": 2.42, "RPBE": 2.55, "BEEF-vdW": 2.57, "r²SCAN+rVV10": 2.48, "range": "0.15 eV, 6% of their mean size", "signs": "agree"}, "in_rev-vdW-DF2": {"depth_Å": 3.41, "height_over_the_clean_face's_outermost_atoms_Å": -4.41, "nearest_neighbours_Å": {"Si": [1.73, 1.76], "Nb": [2.02, 2.34]}, "bader_charge_e": -2.05, "largest_move_of_a_film_atom_Å": 0.42, "strain_energy_of_the_film_without_its_guests_on_the_structures_mesh_eV": 1.3, "wavenumbers_cm-1": "380 647 755", "it_and_its_neighbours_Å": "N 0.00 0.00 -4.41; Si -0.24 1.64 -4.91; Si 0.17 -0.95 -2.94; Nb -0.03 -1.31 -5.94; Nb 2.31 0.18 -4.09"}}}, "barriers": {"rates": "By transition-state theory for one atom, at kT/h over the highest in free energy of the top and the two states, with no tunnelling or count of equivalent paths. Only that atom vibrates, harmonically and as in rev-vdW-DF2, with modes under 50 cm⁻¹ raised to that. At a top it has the two modes across its own motion.", "°C": [200, 300, 400], "from the face to the shallow state": {"route": "PET-MAD's route has 3 saddles, of which DFT tried the highest 3. DFT tried the tops of 2 routes.", "inward": {"barrier_eV": {"rev-vdW-DF2": 1.88, "RPBE": 1.9, "BEEF-vdW": 1.89, "r²SCAN+rVV10": 2.0, "range": "0.12 eV, 6% of their mean size"}, "rev-vdW-DF2_zero_point_change_to_the_top_eV": -0.03, "rev-vdW-DF2_prefactor_at_300_°C_per_s": "8.3e+12", "log10_rate_constant_per_s": {"rev-vdW-DF2": [-6.8, -3.4, -0.9], "RPBE": [-7.1, -3.5, -1.1], "BEEF-vdW": [-6.9, -3.4, -1.0], "r²SCAN+rVV10": [-8.1, -4.4, -1.8], "range": [1.3, 1.0, 0.9]}}, "outward": {"barrier_eV": {"rev-vdW-DF2": 0.55, "RPBE": 0.46, "BEEF-vdW": 0.48, "r²SCAN+rVV10": 0.6, "range": "0.14 eV, 27% of their mean size"}, "rev-vdW-DF2_zero_point_change_to_the_top_eV": -0.03, "rev-vdW-DF2_prefactor_at_300_°C_per_s": "8.6e+12", "log10_rate_constant_per_s": {"rev-vdW-DF2": [7.4, 8.4, 9.1], "RPBE": [8.3, 9.1, 9.7], "BEEF-vdW": [8.1, 9.0, 9.6], "r²SCAN+rVV10": [6.8, 7.9, 8.7], "range": [1.5, 1.2, 1.0]}}, "top_in_rev-vdW-DF2": {"depth_Å": -0.23, "height_over_the_clean_face's_outermost_atoms_Å": -1.03, "nearest_neighbours_Å": {"Si": [1.71, 2.13], "Nb": [2.02, 2.34]}, "bader_charge_e": -1.72, "largest_move_of_a_film_atom_Å": 0.94, "strain_energy_of_the_film_without_its_guests_on_the_structures_mesh_eV": 0.98, "wavenumbers_cm-1": "310 723", "it_and_its_neighbours_Å": "N 0.00 0.00 -1.03; Si -1.08 -1.12 -0.32; Nb 1.88 0.50 -1.57; Si -0.56 1.62 -2.29; Nb -0.48 -0.87 -3.14"}, "minima_on_its_two_sides_in_rev-vdW-DF2": {"outer": {"is": "on the face", "depth_Å": -1.07, "eV_against_the_top_on_the_structures_mesh": -1.84}, "inner": {"is": "shallow", "depth_Å": 0.34, "eV_against_the_top_on_the_structures_mesh": -0.53}}}, "from the shallow state to the deep state": "Unknown, which doesn't show that it's high. The search with the potential found no route."}, "run_times": ["rev-vdW-DF2 single points on a crystal at several volumes in VASP (9 atoms): 774 s on 16 vCPUs (AMD EPYC).", "RPBE single points on a crystal at several volumes in VASP (9 atoms): 153 s on 16 vCPUs (AMD EPYC).", "BEEF-vdW single points on a crystal at several volumes in VASP (9 atoms): 795 s on 16 vCPUs (AMD EPYC).", "r²SCAN+rVV10 single points on a crystal at several volumes in VASP (9 atoms): 637 s on 16 vCPUs (AMD EPYC).", "a search with the learned potential PET-MAD, 5 runs (76 to 77 atoms): 20 to 5,534 s each on 16 vCPUs (AMD EPYC, Intel Xeon).", "rev-vdW-DF2 relaxation of a slab in VASP, with the learned potential PET-MAD choosing the steps, 16 runs (76 to 77 atoms): 470 to 2,160 s each on 16 vCPUs (AMD EPYC, Intel Xeon).", "rev-vdW-DF2 single point on a slab in VASP, with Bader's charges by critic2, 8 runs (76 to 77 atoms): 550 to 1,068 s each on 16 vCPUs (AMD EPYC).", "RPBE, BEEF-vdW and r²SCAN+rVV10 single points on a slab in VASP, 5 runs (76 to 77 atoms): 4,031 to 5,394 s each on 16 vCPUs (AMD EPYC, Intel Xeon).", "rev-vdW-DF2 test for spin in VASP (76 atoms): 903 s on 16 vCPUs (AMD EPYC).", "rev-vdW-DF2 test for spin, force constants of a guest, and single point without it in VASP, 4 runs (77 atoms): 1,552 to 2,700 s each on 16 vCPUs (AMD EPYC).", "rev-vdW-DF2 search for a saddle in VASP, with the learned potential PET-MAD choosing the steps, 4 runs (77 atoms): 918 to 3,191 s each on 16 vCPUs (AMD EPYC, Intel Xeon).", "rev-vdW-DF2 band between two minima in VASP, with the learned potential PET-MAD choosing the steps, 3 runs (77 atoms): 1,693 to 18,224 s each on 32 vCPUs (AMD EPYC, Intel Xeon).", "rev-vdW-DF2 relaxations from a saddle's two sides in VASP, with the learned potential PET-MAD choosing the steps (77 atoms): 2,611 s on 16 vCPUs (Intel Xeon).", "rev-vdW-DF2 relaxation of a molecule, and its single points in four functionals, in VASP, 2 runs (2 to 4 atoms): 132 to 197 s each on 16 vCPUs (AMD EPYC, Intel Xeon)."]}